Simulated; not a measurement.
{"formula": "Cs2Au2SnS4", "space_group": "Fddd", "property": "Seebeck coefficient against doping and temperature", "of": {"carriers": "holes"}, "method": {"name": "Boltzmann equation at a constant relaxation time, on HSE06's bands with spin–orbit coupling, as our own script fitted them to its levels and r²SCAN's", "program": "The DFT code and BoltzTraP2 26.3.1", "known_error": "In our only tests with gaps over 1 eV in r²SCAN, on three oxides and TiCoSb, whose gaps reach 2.2 eV, it fell short of all 14 measured coefficients, typically by a third. Our checks add no k-points between the lines that a note describes, so a value can occasionally be off by several times what they show, above all where many bands cross near an edge, as in a supercell."}, "notes": ["Each mass is that of one parabolic band with as many holes and the same conductivity or Seebeck coefficient.", "The values without an axis are for grains of all orientations side by side.", "While one sign of carrier conducts, the coefficient depends on how the relaxation time changes with energy, and not on its length. The second set of values has scattering in proportion to the density of states, which in doped crystals missed measurements by more, nearly always falling short, and sometimes had the wrong sign.", "The highest power factor is sought among the dopings of 10¹⁷ to 10²¹ per cm³ that give the coefficient the carriers' own sign, and leave the Fermi level within 0.5 eV of the gap.", "Doping only moves the Fermi level in the static crystal's bands, which is crude at 10²¹ per cm³. Phonon drag and polarons are left out, and whether the crystal can be so doped or so heated isn't calculated.", "The remaining notes are on the crystal's structure and ground state.", "The gap in r²SCAN+rVV10 is typically 20 to 30% too narrow, by our tests.", "With spin–orbit coupling a gap in r²SCAN+rVV10 is usually too narrow, so it needn't be nearer the real one than the gap without."], "values": {"net_doping_per_cm3": [1e+18, 1e+19, 1e+20, 1e+21], "seebeck_coefficient_microvolt_per_K": {"300 K": [647, 450, 259, 100], "600 K": [732, 534, 336, 145], "900 K": [766, 568, 370, 172]}, "seebeck_coefficient_with_scattering_by_density_of_states_microvolt_per_K": {"300 K": [572, 374, 186, 56], "600 K": [680, 482, 286, 114], "900 K": [732, 534, 337, 149]}, "seebeck_coefficient_by_axis_microvolt_per_K": {"a": {"300 K": [659, 462, 269, 107], "600 K": [748, 549, 352, 164], "900 K": [793, 595, 397, 204]}, "b": {"300 K": [660, 462, 271, 106], "600 K": [739, 540, 343, 148], "900 K": [767, 569, 370, 170]}, "c": {"300 K": [639, 442, 251, 95], "600 K": [722, 524, 327, 135], "900 K": [752, 554, 355, 155]}}, "conductivity_over_relaxation_time_1e18_per_ohm_m_s": {"300 K": [0.014, 0.13, 1.3, 10], "600 K": [0.0095, 0.095, 0.93, 8.0], "900 K": [0.0073, 0.073, 0.72, 6.4]}, "conductivity_over_relaxation_time_by_axis_1e18_per_ohm_m_s": {"a": {"300 K": [0.0093, 0.093, 0.91, 7.5], "600 K": [0.0072, 0.072, 0.71, 6.4], "900 K": [0.0061, 0.061, 0.61, 5.6]}, "b": {"300 K": [0.0071, 0.071, 0.69, 5.9], "600 K": [0.0054, 0.054, 0.54, 4.7], "900 K": [0.0043, 0.042, 0.42, 3.8]}, "c": {"300 K": [0.024, 0.24, 2.3, 17], "600 K": [0.016, 0.16, 1.5, 13], "900 K": [0.012, 0.12, 1.1, 9.7]}}, "fermi_level_below_the_valence_band_top_eV": {"300 K": [-0.13, -0.07, -0.01, 0.08], "600 K": [-0.33, -0.21, -0.09, 0.05], "900 K": [-0.54, -0.37, -0.18, 0.01]}, "conductivity_mass_in_electron_masses": {"300 K": [2.1, 2.1, 2.2, 2.8], "600 K": [3.0, 3.0, 3.0, 3.5], "900 K": [3.9, 3.9, 3.9, 4.4]}, "seebeck_mass_in_electron_masses": {"300 K": [3.3, 3.3, 3.4, 3.6], "600 K": [3.2, 3.2, 3.2, 2.9], "900 K": [2.8, 2.8, 2.7, 2.5]}, "highest_power_factor_over_relaxation_time_1e10_W_per_m_K2_s": {"300 K": 11, "600 K": 18, "900 K": 19}, "doping_at_that_power_factor_per_cm3": {"300 K": 4e+20, "600 K": 6e+20, "900 K": 8e+20}, "seebeck_coefficient_at_that_power_factor_microvolt_per_K": {"300 K": 150, "600 K": 183, "900 K": 192}, "gap_of_these_bands_eV": 2.85}, "structure": {"origin_choice": 2, "cell": {"a": 6.146, "b": 14.191, "c": 24.404}, "sites": [["Cs", "16g", 0.125, 0.125, 0.3075], ["Au", "16g", 0.125, 0.125, 0.5605], ["Sn", "8a", 0.125, 0.125, 0.125], ["S", "32h", 0.0851, 0.2719, 0.4344]], "relaxed_in": "r²SCAN+rVV10", "starting_structure": "a measured one from the Crystallography Open Database"}, "ground_state": {"method": "r²SCAN+rVV10", "program": "dft", "energy_above_hull_meV_per_atom": 0, "magnetic_order": "none"}, "notes_on_the_results": {"notes": ["The bands are r²SCAN's, corrected by a fit to HSE06's own levels at 36 k-points. Near the edges the fit misses a point that is left out of it by about 4 meV, on average.", "The bands have a gap of 2.85 eV, against a gap of 2.21 eV in r²SCAN with spin–orbit coupling.", "The sums count the calculated bands' states within 1.2 eV of the band edges, with BoltzTraP2's limit on the Fermi function's argument (fd._FD_XMAX) set to 60. For the second set, our script finds the mean squared velocity at each energy in bins of 0.005 meV, on up to eight randomly shifted k-meshes.", "BoltzTraP2 interpolated the bands from 671 k-points that symmetry leaves distinct, and misses further points near the edges by about 1 meV. The crystal's lattice planes lie up to 12.2 Å apart, so each k-point near a band edge was put on a line of 16 across the zone, at right angles to those planes. As a check, the sums were repeated with lines of half as many, and with a Fourier series that is smoother from one line to the next, each time with other random shifts. That changes the given tables of Seebeck coefficients and conductivities by 1% or less, with a coefficient's size taken as at least 86 μV/K and at most 500."]}, "run_times": {"this_property": ["r²SCAN single point, 2 runs (18 atoms): 16 s (20 k-points) and 30 s (80 k-points) on 4 vCPUs (AMD EPYC).", "r²SCAN single point with band energies, 2 runs (18 atoms, 20 k-points): 12 s (bands at 27 k-points) and 20 s (bands at 45 k-points) on 16 vCPUs (AMD EPYC).", "r²SCAN single point with band energies (18 atoms, 20 k-points, bands at 15 k-points): 16 s on 4 vCPUs (AMD EPYC).", "r²SCAN+SOC single point with band energies, 7 runs (18 atoms, 20 k-points): from 14 s (bands at 5 k-points) to 44 s (bands at 57 k-points) on 16 vCPUs (AMD EPYC), summing to 3.2 min.", "Gaussian-process model of a hybrid's correction to the bands, 3 runs: 1 to 2 s each on 4 vCPUs (AMD EPYC), summing to 4 s.", "HSE06+SOC single point with band energies, 5 runs (18 atoms, 12 k-points, bands at 6 k-points, light settings): 70 s to 4.8 min each on 32 vCPUs, summing to 13 min.", "r²SCAN+SOC single point with band energies, 7 runs (18 atoms, 20 k-points): from 59 s (bands at 74 k-points) to 3.5 min (bands at 75 k-points) on 16 vCPUs (Intel Xeon), summing to 16 min.", "BoltzTraP2, band interpolation and Boltzmann transport, 3 runs (18 atoms, 16 bands): from 13 s (359 irreducible k-points) to 19 s (671 irreducible k-points) on 4 vCPUs (Intel Xeon), summing to 47 s.", "Together these used 12 vCPU-hours."]}}